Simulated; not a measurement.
{"formula": "Eu2GdUO6", "space_group": "Fm-3m", "property": "refractive index and optical absorption", "method": {"name": "r²SCAN+U by independent particles, moved to HSE06's gap, without excitons, local fields, phonons or spin–orbit coupling", "program": "dft", "known_error": "We have no test on magnets, and in our tests on 54 other crystals with direct gaps over 1.2 eV, it missed the refractive index measured below the gap by 3% on average."}, "notes": ["Spin–orbit coupling, which is left out, splits a partly filled f shell, and may change the gap and this spectrum markedly.", "The onsets share the error of HSE06's gap. In our tests on three rock-salt chalcogenides of divalent europium, HSE06's gap was 1 to 1.5 eV narrower than the measured one, and we have no test on its other compounds.", "The remaining notes are on the crystal's structure and ground state.", "r²SCAN can make the volume of a compound of divalent Eu 5% too small.", "The ground state's moments on uranium are the spins alone, without the orbital moments that spin–orbit coupling brings. The real moments on uranium, and their order, may be quite different, or they may vanish.", "r²SCAN puts europium's filled 4f states too high, so the real gap may be much wider than r²SCAN's.", "With spin–orbit coupling a gap in r²SCAN+U is usually too narrow, so it needn't be nearer the real one than the gap without.", "r²SCAN+U can choose the wrong magnetic order, or give one to a crystal that really has none."], "structure": {"cell": {"a": 8.705}, "sites": [["Eu", "8c", 0.25, 0.25, 0.25], ["Gd", "4a", 0, 0, 0], ["U", "4b", 0.5, 0.5, 0.5], ["O", "24e", 0.2558, 0, 0]], "relaxed_in": "r²SCAN+U (U = 1 eV on uranium)", "starting_structure": "a guess, made by putting other elements into another crystal's structure, and relaxing or resizing it with learned potentials"}, "values": {"refractive_index_at_long_wavelengths": 2.01, "electronic_permittivity": 4.04, "refractive_index_at_589_nm": 2.06, "abbe_number": 25, "onset_of_direct_absorption_at_1_per_μm_eV": 3.59, "onset_above_band_gap_eV": 0.6, "onset_of_direct_absorption_at_10_per_μm_eV": 3.75, "direct_absorption_at_589_nm_per_μm": 0, "efficiency_of_an_ideal_solar_cell_0.5_μm_thick_by_direct_absorption_percent": 1.0}, "ground_state": {"method": "r²SCAN+U", "program": "dft", "energy_above_hull_meV_per_atom": 231, "magnetic_order": "ferromagnetic"}, "notes_on_the_results": {"notes": ["Every transition is moved up by 1.86 eV, which makes the least direct gap 3.00 eV, as in HSE06. That is also its band gap.", "The transition across r²SCAN+U's least direct gap, at Γ, is forbidden or nearly so: its Kane energy 2|p|²/m is under 0.01 eV. No transition at that point up to 3.0 eV higher has a mean Kane energy of 1 eV.", "Direct absorption that is under 1 per μm, but can still matter in a thick piece, begins at the least direct gap of 3.00 eV.", "Up to 10 eV, the mean ε₂, smoothed by 0.1 eV, has 5 peaks, of which the lowest in energy and the most prominent are 1.1 at 3.8 eV, 1.5 at 5.1 eV, 4.3 at 7.0 eV and 6.8 at 9.5 eV.", "Sunlight (AM1.5G) offers 1.9 mA/cm² above the band gap of 3.00 eV, of which a film 500 nm thick on a mirror, with no reflection at its front, absorbs 0.4. With only the radiative loss of a perfect absorber with that gap, a film's efficiency would be 1.0%. That is as uncertain as the absorption near the edge.", "The shift exceeds the gap that it corrects, so the strength of the absorption near the edge is uncertain. Where that absorption is strong, the index is uncertain too, even at long wavelengths. In a magnet one shift for all transitions is crude, and those within an ion's own shell, which colour many such crystals, are missing. With uranium, spin–orbit coupling could lower the edge by anything from almost nothing to about 1.2 eV, and no value from this spectrum is corrected for that. If p, d or f levels of uranium form a band edge, spin–orbit coupling mixes them, which can brighten a weak or forbidden transition, though not one that parity forbids. r²SCAN+U misplaces the f levels of Eu, Gd and uranium, so the transitions from or to them are unreliable."]}, "run_times": {"this_property": ["HSE06 single point, 2 runs (10 atoms, 4×4×4 k-mesh, spin-polarised): 35 to 41 s each on 16 vCPUs (Intel Xeon).", "PBEsol+U single point, 2 runs (10 atoms, 16 k-points, spin-polarised): 13 to 15 s each on 4 vCPUs (Intel Xeon).", "PBEsol+U search for the lowest filling of the orbitals (10 atoms, 16 k-points, spin-polarised, light settings): 2.1 min on 4 vCPUs (Intel Xeon).", "r²SCAN+U single point with independent-particle optics, 2 runs (10 atoms, 432 k-points, spin-polarised): 92 s (1 k-point for the optics, 62 empty bands) and 13 min (83 empty bands, k·p interpolation between the k-points) on 4 vCPUs (Intel Xeon).", "Together these used 90 vCPU-minutes."]}}